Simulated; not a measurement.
{"formula": "WMnPt4", "space_group": "P4/mmm", "property": "magnetic ground state among collinear orders", "method": {"name": "r²SCAN", "program": "dft", "known_error": "On metals of V to Ni other than oxides and halides in our tests, it told rightly whether a magnet has a net moment or is an antiferromagnet in 82 of 96, made strong magnets' net moments 14% too large on average, and gave moments to 13 of 22 that have no magnetic order. Its competing phases and elements may have used any of our builds. Put on one zero, their energies agreed within 0.13 meV per atom in nine of ten, but about one magnetic run in fifty ended in another state."}, "notes": ["The moments are spins alone, and a site's is that within a sphere whose radius is about 0.4 of its atom's shortest bond.", "A label such as Pt2 counts that element's sites, in the structure's order.", "The values with spin–orbit coupling rest on a further run, with no atom moved and the spins started along c. All the others leave it out.", "Plain r²SCAN's moments in the antiferromagnetic metals that we tested were about right where the measured ones are large, but 1 to 2 μB too high where those are about 2 μB or less. Plain r²SCAN also gives moments, small or large, to many metals that have no magnetic order."], "caution": "Some of these results are doubtful; see the notes after them.", "values": {"magnetic_order": "antiferromagnetic", "kind_of_order_is_decided_in_this_method": true, "net_moment_μB_per_formula_unit": 0.0, "site_moments_μB": {"Mn": [3.95, -3.95], "Pt2": [0.05, -0.05]}, "with_spin_orbit": {"sizes_of_spin_moments_μB": {"Mn": 3.93}}, "without_it_on_the_same_k_points": {"sizes_of_spin_moments_μB": {"Mn": 3.95}}, "list_of_orders": [{"order": "spins opposed in all of the Mn–Mn pairs at 2.79 Å and half at 11.70 Å", "energy_meV_per_magnetic_atom": -143}, {"order": "the ground state's order (spins opposed in all of the Mn–Mn pairs at 2.79 Å and none at 11.70 Å)", "energy_meV_per_magnetic_atom": -138}, {"order": "spins opposed in all of the Mn–Mn pairs at 2.79 Å and all at 11.70 Å", "energy_meV_per_magnetic_atom": -131}, {"order": "spins opposed in half of the Mn–Mn pairs at 2.79 Å and none at 11.70 Å", "energy_meV_per_magnetic_atom": -76}, {"order": "parallel spins", "energy_meV_per_magnetic_atom": 0}]}, "structure": {"cell": {"a": 2.776, "c": 11.736}, "sites": [["W", "1a", 0, 0, 0], ["Mn", "1d", 0.5, 0.5, 0.5], ["Pt", "2g", 0, 0, 0.3429], ["Pt", "2h", 0.5, 0.5, 0.1623]], "relaxed_in": "r²SCAN", "starting_structure": "a calculated one from the Alexandria database"}, "ground_state": {"method": "r²SCAN", "program": "dft", "energy_above_hull_meV_per_atom": 43}, "notes_on_the_results": {"notes": ["By their coarse meshes of k-points, the list's energies can be several meV off.", "Spins are opposed in all of the Mn–Mn pairs at 2.78 Å and in none at 3.93 Å. The spins form alternating (110) layers, 2.0 Å apart.", "This is the lowest state found from nine collinear starts. The list's distances and energies, per Mn, are from rougher runs with fewer k-points, on the structure relaxed from parallel spins. With the two compared states relaxed and with the full k-points, this state lies 149 meV per Mn below parallel spins. The order that is lowest in the list ends 3.5 meV per Mn above this one. The list leaves out further states, from −31 up."]}}